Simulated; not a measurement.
{"series": "Crystals in I4/mmm with 2 P, 1 Sr and 2 X in the primitive cell: Hall coefficients", "what_changes": "the element X, and at times its site or the structure's type", "about": "These values are gathered from the members' own records, and the series may have further members that aren't given here. A pair of members is compared in the methods that have both. The methods disagree on it if two put it in opposite orders, each by more than any stated margin, and it's otherwise too close to tell if one is within that margin. Signs are counted likewise. A percentage is null where the mean size is within the margin. Agreement between methods doesn't show that they're right.", "quantities": [{"quantity": "the mean weak-field Hall coefficient at 295 K, for equal mean free paths, in 1e-10 m³/C", "methods_and_checks": ["Plane-wave PAW DFT, on perfect crystals at zero pressure, some of which may really be disordered, or stable only at another pressure or temperature. The main method is r²SCAN. Every method takes the main one's 0 K lattice. The transport is semiclassical, and the scattering isn't calculated: all states are assumed to have equal paths. The mean is a third of the Hall tensor's trace, and is negative for electrons. Our Hall coefficients missed their lab check, which was fixed beforehand for equal paths. In 15 nonmagnetic compounds at room temperature, two of them silicides and none an aluminide, the main method's differed from the measured ones by a median 59%, with one sign wrong, and 5 of 14 elements' signs were wrong too. For equal times the compounds' differed by 57%, with no sign wrong. With the phonons' own scattering they differed by 39%, with no sign wrong, in the 14 that gave a value. Most of the measurements are of films or were read off figures, and three doubtful ones were left out. Other studies of three of our worst misses, which we looked for only afterwards, differ from those used by up to tenfold and lie nearer to ours, so these figures may overstate our errors up to twofold."], "members": [{"member": "SrNi2P2 (I4/mmm)", "note": "In HSE06 the program warned of a possible lower state, with a gap or unpaired spins, though true metals can get that warning too. None was searched for. For a field along at least one axis, the Hall coefficient's sign depends on the scattering. In r²SCAN its bands' parts of the mean Hall coefficient for equal paths nearly cancel, so unequal scattering could change even its sign. In r²SCAN its ρλ differs 3-fold between directions, so a polycrystal's Hall coefficient can lie far from this mean.", "r²SCAN": 0.056, "PBEsol": -0.021, "LAK": 0.123, "HSE06": 0.148, "r²SCAN with spin–orbit coupling": 0.036}, {"member": "SrRu2P2 (I4/mmm)", "r²SCAN": 1.79, "PBEsol": 1.48, "LAK": 2.09, "HSE06": 0.89, "r²SCAN with spin–orbit coupling": 1.78}, {"member": "SrRh2P2 (I4/mmm)", "note": "In HSE06 the program warned of a possible lower state, with a gap or unpaired spins, though true metals can get that warning too. None was searched for. The mean Hall coefficient's sign depends on the scattering: r²SCAN's for equal paths is the opposite of that for equal times, and so may be wrong.", "r²SCAN": -0.898, "PBEsol": -0.831, "LAK": -1.12, "HSE06": -0.435, "r²SCAN with spin–orbit coupling": -0.761}, {"member": "SrPd2P2 (I4/mmm)", "note": "In HSE06 the program warned of a possible lower state, with a gap or unpaired spins, though true metals can get that warning too. None was searched for. The mean Hall coefficient's sign depends on the scattering: r²SCAN's for equal paths is the opposite of that for equal times, and so may be wrong. In r²SCAN its bands' parts of the mean Hall coefficient for equal paths nearly cancel, so unequal scattering could change even its sign.", "r²SCAN": 0.192, "PBEsol": 0.189, "LAK": 0.213, "HSE06": 0.245, "r²SCAN with spin–orbit coupling": 0.198}, {"member": "SrOs2P2 (I4/mmm)", "r²SCAN": 1.81, "PBEsol": 1.51, "LAK": 1.88, "HSE06": 1.4, "r²SCAN with spin–orbit coupling": 1.44}], "agreement": {"margin": 0.05, "all methods": {"on_each_member's_sign": {"agree": 4, "disagree": 0, "too_close_to_tell": 1}, "on_each_pair's_order": {"agree": 9, "disagree": 1}}, "PBEsol against r²SCAN": {"on_each_member's_sign": {"agree": 4, "disagree": 0, "too_close_to_tell": 1}, "on_each_pair's_order": {"agree": 9, "disagree": 0, "too_close_to_tell": 1}, "mean_difference": -0.125, "mean_absolute_difference_as_percent_of_the_mean_size": 16.0, "mean_absolute_difference_in_changes_between_members_as_percent_of_their_mean_size": 14.7}, "LAK against r²SCAN": {"on_each_member's_sign": {"agree": 5, "disagree": 0}, "on_each_pair's_order": {"agree": 9, "disagree": 0, "too_close_to_tell": 1}, "mean_difference": 0.0472, "mean_absolute_difference_as_percent_of_the_mean_size": 14.3, "mean_absolute_difference_in_changes_between_members_as_percent_of_their_mean_size": 15.3}, "HSE06 against r²SCAN": {"on_each_member's_sign": {"agree": 5, "disagree": 0}, "on_each_pair's_order": {"agree": 9, "disagree": 0, "too_close_to_tell": 1}, "mean_difference": -0.14, "mean_absolute_difference_as_percent_of_the_mean_size": 40.4, "mean_absolute_difference_in_changes_between_members_as_percent_of_their_mean_size": 45.1}, "r²SCAN with spin–orbit coupling against r²SCAN": {"on_each_member's_sign": {"agree": 4, "disagree": 0, "too_close_to_tell": 1}, "on_each_pair's_order": {"agree": 9, "disagree": 0, "too_close_to_tell": 1}, "mean_difference": -0.0514, "mean_absolute_difference_as_percent_of_the_mean_size": 11.4, "mean_absolute_difference_in_changes_between_members_as_percent_of_their_mean_size": 14.5}}}, {"quantity": "the mean weak-field Hall coefficient at 295 K, for equal relaxation times, in 1e-10 m³/C", "methods_and_checks": ["Plane-wave PAW DFT, on perfect crystals at zero pressure, some of which may really be disordered, or stable only at another pressure or temperature. The main method is r²SCAN. Every method takes the main one's 0 K lattice. The transport is semiclassical, and the scattering isn't calculated: all states are assumed to have equal times. The mean is a third of the Hall tensor's trace, and is negative for electrons. Our Hall coefficients missed their lab check, which was fixed beforehand for equal paths. In 15 nonmagnetic compounds at room temperature, two of them silicides and none an aluminide, the main method's differed from the measured ones by a median 59%, with one sign wrong, and 5 of 14 elements' signs were wrong too. For equal times the compounds' differed by 57%, with no sign wrong. With the phonons' own scattering they differed by 39%, with no sign wrong, in the 14 that gave a value. Most of the measurements are of films or were read off figures, and three doubtful ones were left out. Other studies of three of our worst misses, which we looked for only afterwards, differ from those used by up to tenfold and lie nearer to ours, so these figures may overstate our errors up to twofold."], "members": [{"member": "SrNi2P2 (I4/mmm)", "note": "In HSE06 the program warned of a possible lower state, with a gap or unpaired spins, though true metals can get that warning too. None was searched for. For a field along at least one axis, the Hall coefficient's sign depends on the scattering. In r²SCAN its bands' parts of the mean Hall coefficient for equal paths nearly cancel, so unequal scattering could change even its sign. In r²SCAN its ρλ differs 3-fold between directions, so a polycrystal's Hall coefficient can lie far from this mean.", "r²SCAN": 0.261, "PBEsol": 0.113, "LAK": 0.344, "HSE06": 0.35, "r²SCAN with spin–orbit coupling": 0.274}, {"member": "SrRu2P2 (I4/mmm)", "r²SCAN": 0.71, "PBEsol": 0.565, "LAK": 0.933, "HSE06": -0.119, "r²SCAN with spin–orbit coupling": 0.672}, {"member": "SrRh2P2 (I4/mmm)", "note": "In HSE06 the program warned of a possible lower state, with a gap or unpaired spins, though true metals can get that warning too. None was searched for. The mean Hall coefficient's sign depends on the scattering: r²SCAN's for equal paths is the opposite of that for equal times, and so may be wrong.", "r²SCAN": 0.435, "PBEsol": 0.414, "LAK": 0.353, "HSE06": 0.49, "r²SCAN with spin–orbit coupling": 0.492}, {"member": "SrPd2P2 (I4/mmm)", "note": "In HSE06 the program warned of a possible lower state, with a gap or unpaired spins, though true metals can get that warning too. None was searched for. The mean Hall coefficient's sign depends on the scattering: r²SCAN's for equal paths is the opposite of that for equal times, and so may be wrong. In r²SCAN its bands' parts of the mean Hall coefficient for equal paths nearly cancel, so unequal scattering could change even its sign.", "r²SCAN": -0.18, "PBEsol": -0.163, "LAK": -0.16, "HSE06": -0.182, "r²SCAN with spin–orbit coupling": -0.113}, {"member": "SrOs2P2 (I4/mmm)", "r²SCAN": 0.11, "PBEsol": -0.116, "LAK": 0.226, "HSE06": -0.485, "r²SCAN with spin–orbit coupling": 0.15}], "agreement": {"margin": 0.05, "all methods": {"on_each_member's_sign": {"agree": 3, "disagree": 2}, "on_each_pair's_order": {"agree": 6, "disagree": 3, "too_close_to_tell": 1}}, "PBEsol against r²SCAN": {"on_each_member's_sign": {"agree": 4, "disagree": 1}, "on_each_pair's_order": {"agree": 9, "disagree": 0, "too_close_to_tell": 1}, "mean_difference": -0.105, "mean_absolute_difference_as_percent_of_the_mean_size": 32.8, "mean_absolute_difference_in_changes_between_members_as_percent_of_their_mean_size": 29.1}, "LAK against r²SCAN": {"on_each_member's_sign": {"agree": 5, "disagree": 0}, "on_each_pair's_order": {"agree": 9, "disagree": 0, "too_close_to_tell": 1}, "mean_difference": 0.072, "mean_absolute_difference_as_percent_of_the_mean_size": 30.9, "mean_absolute_difference_in_changes_between_members_as_percent_of_their_mean_size": 33.5}, "HSE06 against r²SCAN": {"on_each_member's_sign": {"agree": 3, "disagree": 2}, "on_each_pair's_order": {"agree": 7, "disagree": 3}, "mean_difference": -0.256, "mean_absolute_difference_as_percent_of_the_mean_size": 92.6, "mean_absolute_difference_in_changes_between_members_as_percent_of_their_mean_size": 118.1}, "r²SCAN with spin–orbit coupling against r²SCAN": {"on_each_member's_sign": {"agree": 5, "disagree": 0}, "on_each_pair's_order": {"agree": 10, "disagree": 0}, "mean_difference": 0.0278, "mean_absolute_difference_as_percent_of_the_mean_size": 12.7, "mean_absolute_difference_in_changes_between_members_as_percent_of_their_mean_size": 12.1}}}, {"quantity": "the transverse magnetoresistance at 295 K, in 10 T and for a path of 10 nm, in %", "methods_and_checks": ["Plane-wave PAW DFT, on perfect crystals at zero pressure, some of which may really be disordered, or stable only at another pressure or temperature. The main method is r²SCAN. Every method takes the main one's 0 K lattice. The transport is semiclassical, and the scattering isn't calculated: all states are assumed to have equal paths. It's a mean over three axes at right angles, and has no lab check."], "members": [{"member": "SrNi2P2 (I4/mmm)", "note": "In HSE06 the program warned of a possible lower state, with a gap or unpaired spins, though true metals can get that warning too. None was searched for.", "r²SCAN": 1.1, "PBEsol": 1.1, "LAK": 0.95, "HSE06": 0.88, "r²SCAN with spin–orbit coupling": 0.92}, {"member": "SrRu2P2 (I4/mmm)", "r²SCAN": 0.36, "PBEsol": 0.36, "LAK": 0.35, "HSE06": 0.38, "r²SCAN with spin–orbit coupling": 0.34}, {"member": "SrRh2P2 (I4/mmm)", "note": "In HSE06 the program warned of a possible lower state, with a gap or unpaired spins, though true metals can get that warning too. None was searched for.", "r²SCAN": 0.87, "PBEsol": 0.88, "LAK": 0.88, "HSE06": 0.74, "r²SCAN with spin–orbit coupling": 0.73}, {"member": "SrPd2P2 (I4/mmm)", "note": "In HSE06 the program warned of a possible lower state, with a gap or unpaired spins, though true metals can get that warning too. None was searched for.", "r²SCAN": 0.27, "PBEsol": 0.31, "LAK": 0.25, "HSE06": 0.26, "r²SCAN with spin–orbit coupling": 0.25}, {"member": "SrOs2P2 (I4/mmm)", "r²SCAN": 0.39, "PBEsol": 0.37, "LAK": 0.39, "HSE06": 0.33, "r²SCAN with spin–orbit coupling": 0.35}], "agreement": {"margin": 0.01, "all methods": {"on_each_member's_sign": {"agree": 5, "disagree": 0}, "on_each_pair's_order": {"agree": 9, "disagree": 1}}, "PBEsol against r²SCAN": {"on_each_member's_sign": {"agree": 5, "disagree": 0}, "on_each_pair's_order": {"agree": 9, "disagree": 0, "too_close_to_tell": 1}, "mean_difference": 0.006, "mean_absolute_difference_as_percent_of_the_mean_size": 2.3, "mean_absolute_difference_in_changes_between_members_as_percent_of_their_mean_size": 6.0}, "LAK against r²SCAN": {"on_each_member's_sign": {"agree": 5, "disagree": 0}, "on_each_pair's_order": {"agree": 10, "disagree": 0}, "mean_difference": -0.034, "mean_absolute_difference_as_percent_of_the_mean_size": 6.4, "mean_absolute_difference_in_changes_between_members_as_percent_of_their_mean_size": 15.7}, "HSE06 against r²SCAN": {"on_each_member's_sign": {"agree": 5, "disagree": 0}, "on_each_pair's_order": {"agree": 9, "disagree": 1}, "mean_difference": -0.08, "mean_absolute_difference_as_percent_of_the_mean_size": 14.7, "mean_absolute_difference_in_changes_between_members_as_percent_of_their_mean_size": 27.6}, "r²SCAN with spin–orbit coupling against r²SCAN": {"on_each_member's_sign": {"agree": 5, "disagree": 0}, "on_each_pair's_order": {"agree": 9, "disagree": 0, "too_close_to_tell": 1}, "mean_difference": -0.08, "mean_absolute_difference_as_percent_of_the_mean_size": 13.4, "mean_absolute_difference_in_changes_between_members_as_percent_of_their_mean_size": 20.3}}}]}